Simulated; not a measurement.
{"material": "A free film of cubic (Fm-3m) HfO2 with (111) faces, 5 layers of cations thick, at +3% biaxial strain, bare", "series": ["A free film of cubic (Fm-3m) HfO2 with (111) faces, 5 layers of cations thick, bare. What changes is the strain.", "A free film of HfO2 with faces that come from the fluorite cube's {111}, 5 layers of cations thick, at +3% biaxial strain, bare. What changes is the phase and its face.", "A free film of a compound in the phase cubic (Fm-3m) with (111) faces, 5 layers of cations thick, at +3% biaxial strain, bare. What changes is the compound."], "method": "Plane-wave PAW DFT in VASP 6.6.1, with static nuclei and a 600 eV cutoff, on a neutral periodic film of Hf20O40 with 14 Å of vacuum and a dipole correction. It was cut from the crystal's r²SCAN+rVV10 structure (indexed on a cell of 5.040, 5.040 and 5.040 Å at 90.0°, 90.0° and 90.0°), with a face of 7.341 × 7.341 Å at 60.0°. Energies are on a 1×2 k-mesh that is shifted off Γ. Levels are on a 2×2 one with Γ, which can miss a band's edge, and so are HSE06's energies, as differences from r²SCAN+rVV10's. One-shot HSE06 is HSE06's energy and levels on r²SCAN+rVV10's orbitals, without self-consistency. There is no vibrational energy, substrate or electrode. The learned potential PET-MAD, with an electrostatic term of ours, relaxed 250 arrangements of a face on 1 cut between the layers of cations, with the inside held, and then 41 whole films. It also relaxed 2 starts made from the forms that like films take at another thickness or strain, in a smaller cell or in a like compound. With steps from PET-MAD, r²SCAN+rVV10 relaxed 4 structures, and this is the lowest that keeps the phase. The others ended -1.63, -1.82 and -2.43 eV from it. One that only DFT keeps may have little or no barrier against leaving its phase. No larger cell was searched, and no other phase unless this film or a like one fell into it. It was held to the symmetry that it was cut with. The other functionals' values are single points on that structure and on its crystal's. By our own marks, a film keeps its phase if at most a twentieth of its middle layers' bonds break, as few are new, and as vectors they lie within 0.11 Å of the crystal's on average. A bond that moves by over 1.2 Å counts as broken.", "known_errors": ["r²SCAN+rVV10's bare surface energies, as means over Wulff shapes, against 17 measured on oxides, nearly all by calorimetry on powders: 28% off on average (our mark is 25%), and 7 are too large in size; the changes between them are 79% off (mark 50%), and 37 of 49 go the right way. This missed our marks. The measurements disagree too: monoclinic ZrO2 has 3.45 J/m² by its heat of solution (Radha et al., 2009), and 1.93 by that of adsorbing water (Drazin and Castro, 2015).", "r²SCAN+rVV10's shifts of the outer atoms, against 18 from diffraction on TiO2, Al2O3, MgO and ZnO: 64% off on average (our mark is 40%), and 12 are too large in size; 16 of 18 have the right sign. This missed our marks.", "The crystals' ionisation energies in HSE06, one-shot or self-consistent, against 9 from photoemission on oxides and GaN: 7% off on average (our mark is 10%), and 3 are too large in size; the changes between them are 71% off (mark 50%), and 24 of 27 go the right way. This missed our marks.", "A search with twice the effort, from another seed, found a lower form, by over 0.02 J/m², in 0 of 40 bare films that keep their phase. The largest gain was 0.00 J/m², or 0% of their mean surface energy.", "The records give the forms so found, but a film with no such start may have missed as much.", "In PBEsol, Quantum ESPRESSO's energies for each area differ from VASP's by 1.1% on average, in 82 of our bare films.", "On average over the 348 of our bare HfO2 films that had both, one-shot HSE06 differs from self-consistent HSE06 by 0.3% in the energy for each area, +0.05 eV (+0.6%) in the ionisation energy and +0.13 eV (+2.5%) in the gap.", "Another code, our DFT code, with its own PAW files, puts the polar, antipolar and tetragonal crystals' r²SCAN+rVV10 energies over the monoclinic's within 2.1 meV per cation of VASP's, and within 3.5%."], "thickness_at_the_crystal's_density_nm": 1.41, "r²SCAN+rVV10_phase": "Of the 64 bonds that its middle has as cut, it has broken 0, and it has made 0 new. As vectors they lie 0.00 Å from the crystal's. The coordination there is 7.9. So it keeps its phase, but only while its symmetry is held. Without its symmetry, the lowest film that was found lies 2.43 eV a cell (122 meV per cation) lower in r²SCAN+rVV10, at the same lattice. Of the 64 bonds that that one's middle has as cut, it has broken 8, and it has made 0 new. As vectors they lie 0.53 Å from the crystal's. The coordination there is 6.6. So it has left its phase, as it was cut. Of the compound's crystals that we calculated, each turned and strained to fit, the nearest to its middle is polar orthorhombic (Pca2₁), with the atoms a root-mean-square 0.11 Å off, and the next is rhombohedral (R3), at 0.24 Å.", "energies": {"about": "The film's energy over that of its crystal under the same strain, for the area of its two faces, so it's their mean.", "surface_energy_J_per_m2": {"r²SCAN+rVV10": 1.61, "r²SCAN": 1.364, "PBEsol": 1.303, "LDA": 1.548, "one-shot HSE06": 1.267, "spread_as_percent_of_the_main_value": 21}, "the_compound's_usual_phase": "monoclinic (P2₁/c)", "the_film's_energy_over_that_phase's_crystal_meV_per_cation": {"r²SCAN+rVV10": 729.8, "r²SCAN": 680.1, "PBEsol": 636.8, "LDA": 701.1, "one-shot HSE06": 664.4}, "its_own_crystal's_part_of_that_meV_per_cation": {"r²SCAN+rVV10": 260.6, "r²SCAN": 282.8, "PBEsol": 257.3, "LDA": 250.2, "one-shot HSE06": 295.2}}, "r²SCAN+rVV10_stress": {"about": "The film's stress beyond its crystal's, as the mean of its two faces. It's positive where a face would shrink, and x is along the cell's first axis.", "surface_stress_N_per_m": {"xx": 5.87, "yy": 5.87, "xy": -0.01}, "the_crystal's_own_GPa": {"xx": 9.37, "yy": 9.37, "xy": 0.0}}, "levels_eV": {"the_top's_vacuum_over_the_bottom's": {"r²SCAN+rVV10": 0.0, "r²SCAN": 0.0, "PBEsol": 0.0, "LDA": 0.0}, "about_the_edges": "Against the vacuum beside each face. The film's own edges are its last filled and first empty levels, wherever in the film they lie. The crystal's edges are those of the bulk, placed by the mean potential at the middle layers' cations, so they leave out surface states and confinement.", "the_film's_own_edges": {"r²SCAN+rVV10": {"top": {"ionisation_energy": 6.92, "electron_affinity": 2.51}, "bottom": {"ionisation_energy": 6.92, "electron_affinity": 2.51}, "gap": 4.41}, "one-shot HSE06": {"top": {"ionisation_energy": 7.62, "electron_affinity": 2.04}, "bottom": {"ionisation_energy": 7.62, "electron_affinity": 2.04}, "gap": 5.59}}, "the_crystal's_edges": {"r²SCAN+rVV10": {"top": {"ionisation_energy": 6.94, "electron_affinity": 2.69}, "bottom": {"ionisation_energy": 6.94, "electron_affinity": 2.69}, "gap": 4.26}, "one-shot HSE06": {"top": {"ionisation_energy": 7.64, "electron_affinity": 2.23}, "bottom": {"ionisation_energy": 7.64, "electron_affinity": 2.23}, "gap": 5.41}}}, "r²SCAN+rVV10_structure": {"about": "Coordinations are Hoppe's effective ones, with their weighted bond lengths. An anion's charge is Bader's, with its hydrogens'. A face's anions are those down to 1.2 Å under its outer layer of cations.", "space_group_within_0.05_A": "P-3m1", "its_cut_leaves_two_like_faces": true, "the_crystal": {"coordination": 7.9, "bond_A": 2.198, "bader_charge_e": 2.7, "anions": ["8 O on 4 cations at 2.20 Å, -1.35 e"]}, "layers_of_cations_from_the_top": {"coordination": [6.9, 7.9, 7.9, 7.9, 6.9], "bond_A": [2.202, 2.192, 2.201, 2.192, 2.202], "bader_charge_e": [2.68, 2.7, 2.71, 2.7, 2.68]}, "spacings_between_them_A": [2.766, 2.82, 2.82, 2.766], "their_changes_from_the_crystal's_percent": [-1.6, 0.3, 0.3, -1.6], "each_face's_anions_and_any_foreign_ones_inside": {"top": ["4 O on 3 cations at 2.24 Å, -1.35 e", "4 O on 4 cations at 2.19 Å, -1.34 e"], "bottom": ["4 O on 3 cations at 2.24 Å, -1.35 e", "4 O on 4 cations at 2.19 Å, -1.34 e"]}, "cell_A": [[7.341, 0.0, 0.0], [3.671, 6.358, 0.0], [0.0, 0.0, 26.6]], "fractional_positions": {"O": "0.1667 0.1667 0.7371; 0.6667 0.6667 0.7371; 0.1667 0.6667 0.7371; 0.6667 0.1667 0.7371; 0.3333 0.3333 0.6845; 0.8333 0.8333 0.6845; 0.8333 0.3333 0.6845; 0.3333 0.8333 0.6845; 0.5000 0.5000 0.6318; 0.0000 0.0000 0.6318; 0.5000 0.0000 0.6318; 0.0000 0.5000 0.6318; 0.6667 0.6667 0.5807; 0.1667 0.1667 0.5807; 0.1667 0.6667 0.5807; 0.6667 0.1667 0.5807; 0.8333 0.8333 0.5252; 0.3333 0.3333 0.5252; 0.8333 0.3333 0.5252; 0.3333 0.8333 0.5252; 0.0000 0.0000 0.4748; 0.5000 0.5000 0.4748; 0.5000 0.0000 0.4748; 0.0000 0.5000 0.4748; 0.1667 0.1667 0.4193; 0.6667 0.6667 0.4193; 0.1667 0.6667 0.4193; 0.6667 0.1667 0.4193; 0.3333 0.3333 0.3682; 0.8333 0.8333 0.3682; 0.8333 0.3333 0.3682; 0.3333 0.8333 0.3682; 0.5000 0.5000 0.3155; 0.0000 0.0000 0.3155; 0.5000 0.0000 0.3155; 0.0000 0.5000 0.3155; 0.1667 0.1667 0.2629; 0.6667 0.6667 0.2629; 0.1667 0.6667 0.2629; 0.6667 0.1667 0.2629", "Hf": "0.0000 0.0000 0.7100; 0.0000 0.5000 0.7100; 0.5000 0.0000 0.7100; 0.5000 0.5000 0.7100; 0.3333 0.3333 0.6060; 0.3333 0.8333 0.6060; 0.8333 0.3333 0.6060; 0.8333 0.8333 0.6060; 0.6667 0.6667 0.5000; 0.6667 0.1667 0.5000; 0.1667 0.6667 0.5000; 0.1667 0.1667 0.5000; 0.0000 0.0000 0.3940; 0.0000 0.5000 0.3940; 0.5000 0.0000 0.3940; 0.5000 0.5000 0.3940; 0.3333 0.3333 0.2900; 0.3333 0.8333 0.2900; 0.8333 0.3333 0.2900; 0.8333 0.8333 0.2900"}}, "run_times": ["a crystal's r²SCAN+rVV10 relaxation in VASP, with steps from PET-MAD, 7 runs (12 atoms): 264 to 679 s each on 8 vCPUs (AMD EPYC, Intel Xeon).", "a search of the faces with the learned potential PET-MAD, 2 runs (60 atoms): 486 to 488 s each on 16 vCPUs (AMD EPYC, Intel Xeon).", "a film's r²SCAN+rVV10 relaxation in VASP, with steps from PET-MAD, 5 runs (60 atoms): 641 to 2,177 s each on 16 vCPUs (AMD EPYC, Intel Xeon).", "relaxations with the learned potential PET-MAD (60 atoms): 105 s on 8 vCPUs (Intel Xeon).", "a film's single points in VASP, in r²SCAN+rVV10, r²SCAN, PBEsol and the LDA, with Bader's charges by critic2 (60 atoms): 1,327 s on 16 vCPUs (AMD EPYC).", "a film's one-shot HSE06 single point in VASP, after one in r²SCAN+rVV10 (60 atoms): 1,842 s on 16 vCPUs (Intel Xeon).", "a crystal's single points in VASP, in r²SCAN+rVV10, r²SCAN, PBEsol and the LDA, with Bader's charges by critic2, 3 runs (12 atoms): 202 to 262 s each on 8 vCPUs (AMD EPYC, Intel Xeon).", "a crystal's one-shot HSE06 single point in VASP, after one in r²SCAN+rVV10, 4 runs (12 atoms): 135 to 287 s each on 8 vCPUs (AMD EPYC, Intel Xeon).", "a crystal's r²SCAN+rVV10 relaxation in VASP, with steps from PET-MAD, 3 runs (12 to 24 atoms): 415 to 482 s each on 16 vCPUs (AMD EPYC).", "a crystal's single points in VASP, in r²SCAN+rVV10, r²SCAN, PBEsol and the LDA, with Bader's charges by critic2 (12 atoms): 176 s on 16 vCPUs (AMD EPYC)."]}